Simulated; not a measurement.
{"formula": "C4H5N3S", "space_group": "P2_1/c", "property": "band gap", "method": {"name": "HSE06, without phonons or spin–orbit coupling, but for the values that name the coupling", "program": "dft", "known_error": ""}, "notes": ["Coordinates of k are in the reciprocal axes of the conventional cell."], "caution": "The crystal's structure or ground state is in some doubt; see the notes after the results.", "values": {"band_gap_eV": 3.49, "gap_type": "indirect, but nearly direct", "valence_top_at": "Γ", "conduction_bottom_at": "zone-boundary point k = (0.5, 0, 0)", "least_direct_gap_eV": 3.52, "least_direct_gap_at": "zone-boundary point k = (0.5, 0, 0)", "band_gap_with_spin_orbit_eV": 3.49}, "structure": {"cell": {"a": 7.613, "b": 6.989, "c": 11.299, "beta": 113.19}, "sites": [["C", "4e", 0.0799, 0.1764, 0.1196], ["C", "4e", 0.1048, 0.2164, 0.7295], ["C", "4e", 0.2445, 0.5097, 0.1546], ["C", "4e", 0.422, 0.7391, 0.5488], ["H", "4e", 0.0125, 0.0368, 0.1024], ["H", "4e", 0.0584, 0.2324, 0.3032], ["H", "4e", 0.2944, 0.7366, 0.4599], ["H", "4e", 0.4935, 0.601, 0.5644], ["H", "4e", 0.5206, 0.6504, 0.0452], ["N", "4e", 0.1339, 0.2444, 0.0296], ["N", "4e", 0.1875, 0.047, 0.7476], ["N", "4e", 0.218, 0.0849, 0.5459], ["S", "4e", 0.3618, 0.7293, 0.1861]], "relaxed_in": "r²SCAN+rVV10", "starting_structure": "a measured one from the Crystallography Open Database"}, "ground_state": {"method": "r²SCAN+rVV10", "program": "dft", "energy_above_hull_meV_per_atom": 316, "band_gap_eV": 2.53, "magnetic_order": "none"}, "notes_on_the_results": {"notes": ["Spin–orbit coupling doesn't change the gap in r²SCAN on this structure, and so is taken not to change HSE06's.", "The remaining notes are on the crystal's structure and ground state.", "Another structure of this formula, a measured one (COD 2226802) in space group P-1, made of separate C₄H₅N₃S molecules whose atoms are bonded differently, lies 107 meV per atom below the crystal."]}, "run_times": {"this_property": ["HSE06 single point with band energies (52 atoms, 18 k-points, bands at 8 k-points): 43 s on 16 vCPUs (Intel Xeon).", "r²SCAN single point, 2 runs (52 atoms): 7 s (18 k-points) and 20 s (72 k-points) on 16 vCPUs (Intel Xeon).", "r²SCAN single point with band energies, 3 runs (52 atoms, 18 k-points): from 9 s (bands at 10 k-points) to 19 s (bands at 56 k-points) on 16 vCPUs, summing to 46 s.", "r²SCAN+SOC single point with band energies (52 atoms, 18 k-points, with a search for the band edges over many further k-points): 16 s on 16 vCPUs (Intel Xeon).", "Together these used 35 vCPU-minutes.", "Of these, the runs added for a study of the band edges with spin–orbit coupling (methods run: r²SCAN, r²SCAN+SOC) used 24 vCPU-minutes.", "A calculation may also rest on runs that weren't added for it."]}}